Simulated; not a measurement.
{"formula": "CoMoO3(SeO3)·H2O", "space_group": "P-1", "property": "relaxed structure and formation energy", "method": {"name": "r²SCAN+U (U = 2.3 eV on Co and 2.7 eV on Mo)", "program": "dft", "known_error": "On oxides and halides with a U in our tests, it missed measured formation enthalpies by 0.03 eV per atom and volumes by 1% on average. Its competing phases and elements may have used any of our builds. Put on one zero, their energies agreed within 0.13 meV per atom in nine of ten, but about one magnetic run in fifty ended in another state."}, "notes": ["The hull is built from a list of measured and predicted phases of these elements, in the same method. Most of those were relaxed by a learned potential and then loosely by DFT, which in a few left the potential's cell as it was.", "The energies of the metals with a U, and of O₂, F₂ and Cl₂, each have a shift that is fitted to measured formation enthalpies.", "A label such as Co1 counts that element's sites, in the structure's order.", "Our list of phases has no other structure of this formula, so none was compared.", "Its gap is called direct or indirect in the zone of the magnetic cell, which is twice as large as the crystal's primitive cell and folds its bands.", "In our tests on oxides, the gap in r²SCAN with a U missed measured ones by 0.5 eV on average, and was about as often too wide as too narrow.", "r²SCAN+U can choose the wrong magnetic order, or give one to a crystal that really has none."], "caution": "Some of these results are doubtful; see the notes after them.", "structure": {"cell": {"a": 4.973, "b": 6.623, "c": 8.876, "alpha": 91.04, "beta": 97.75, "gamma": 110.07}, "sites": [["Co", "1a", 0, 0, 0], ["Co", "1h", 0.5, 0.5, 0.5], ["Mo", "2i", 0.2056, 0.9052, 0.6056], ["H", "2i", 0.384, 0.3644, 0.1366], ["H", "2i", 0.4624, 0.7411, 0.9809], ["Se", "2i", 0.1405, 0.6885, 0.2415], ["O", "2i", 0.1459, 0.9583, 0.7864], ["O", "2i", 0.1636, 0.1897, 0.5104], ["O", "2i", 0.2152, 0.7838, 0.0735], ["O", "2i", 0.2688, 0.6619, 0.6048], ["O", "2i", 0.3341, 0.5261, 0.2776], ["O", "2i", 0.3572, 0.2559, 0.0541], ["O", "2i", 0.3677, 0.9145, 0.3712]], "relaxed_in": "r²SCAN+U (U = 2.3 eV on Co and 2.7 eV on Mo)", "before_relaxation": {"source": "a calculated one from the Materials Project", "space_group": "P-1", "cell": {"a": 5.064, "b": 6.714, "c": 8.958, "alpha": 91.72, "beta": 96.92, "gamma": 109.36}, "sites": [["Co", "1a", 0, 0, 0], ["Co", "1h", 0.5, 0.5, 0.5], ["Mo", "2i", 0.2066, 0.9075, 0.6034], ["H", "2i", 0.3777, 0.3555, 0.1388], ["H", "2i", 0.467, 0.7505, 0.9804], ["Se", "2i", 0.1462, 0.6859, 0.2422], ["O", "2i", 0.1445, 0.9611, 0.7866], ["O", "2i", 0.1619, 0.1904, 0.5102], ["O", "2i", 0.2086, 0.7738, 0.0703], ["O", "2i", 0.2678, 0.6614, 0.6035], ["O", "2i", 0.3437, 0.5251, 0.2767], ["O", "2i", 0.3554, 0.2412, 0.0605], ["O", "2i", 0.3701, 0.915, 0.3712]]}}, "values": {"formation_energy_eV_per_atom": -1.388, "energy_above_hull_meV_per_atom": 0, "band_gap_eV": 2.69, "gap_is_direct": false, "least_direct_gap_eV": 2.73, "density_g_per_cm3": 4.26, "volume_Å3_per_atom": 11.31, "magnetic_order": "antiferromagnetic", "kind_of_order_is_decided_in_this_method": true, "net_moment_μB_per_formula_unit": 0.0, "dimensions_of_bonding": 3, "is_polar": false, "nearest_neighbours_Å": {"H–O": 0.98, "Se–O": 1.67, "Mo–O": 1.72, "Co–O": 1.98}, "neighbours": {"Co1 and Co2": "6 O at 1.98 to 2.17 Å [CoO₆ octahedron, angles 83 to 97°]", "Mo": "6 O at 1.72 to 2.32 Å [MoO₆ octahedron, uneven bonds, angles 70 to 107°]", "H1 and H2": "1 O at 0.98 Å, facing 1 O at 1.66 to 1.73 Å (O–H···O 165°)", "Se": "3 O (1 at 1.67, 1 at 1.68 and 1 at 1.81 Å) [SeO₃ trigonal pyramid]", "O1 and O4": "1 Mo at 1.72 to 1.74 Å and 1 Co at 2.11 to 2.16 Å (Mo–O–Co 141 to 171°)", "O2": "2 Mo at 1.87 and 2.14 Å and 1 Co at 2.17 Å", "O3": "1 H at 1.66 Å (bonded to another atom), 1 Se at 1.67 Å and 1 Co at 2.13 Å (Se–O–Co 113°)", "O5": "1 Se at 1.68 Å and 1 Co at 2.07 Å (Se–O–Co 120°)", "O6": "2 H at 0.98 Å (114° apart) and 1 Co at 1.98 Å", "O7": "1 Se at 1.81 Å and 2 Mo at 2.03 and 2.32 Å"}, "shortest_distances_of_other_pairs_Å": {"Mo–Mo": 3.18, "Co–Mo": 3.6}, "lowest_mixture_of_other_formulas": [{"formula": "CoSeO3·2H2O", "space_group": "P2_1/c", "share_of_atoms": 0.367, "formation_energy_eV_per_atom": -1.113, "structure_is_from": "the Materials Project"}, {"formula": "MoO3", "space_group": "P2_1/c", "share_of_atoms": 0.333, "formation_energy_eV_per_atom": -1.901, "structure_is_from": "the Materials Project"}, {"formula": "Co3(SeO3)3·H2O", "space_group": "P-1", "share_of_atoms": 0.3, "formation_energy_eV_per_atom": -1.117, "structure_is_from": "the Materials Project"}], "energy_above_that_mixture_meV_per_atom": -11}, "measured": ["Measured at an unlisted temperature: a = 4.974 Å, b = 6.614 Å, c = 8.876 Å, α = 90.92°, β = 98.09° and γ = 110.39° (Zhang et al., Inorganic Chemistry, 2009; COD 4303893). The relaxed volume is 0.4% larger. In the measured cell, the relaxed fractional coordinates put every atom but H within 0.05 Å of its measured place, and every H within 0.45 Å. A measured place of H is often rough, above all where it was found with X-rays, which hardly see H and put it too near the atom that it is bonded to.", "Measured: volume 11.26 Å³/atom (293 K, diffraction)."], "notes_on_the_results": {"notes": ["DFT reaches this structure both by itself and after a learned potential has taken the relaxation's first steps. No distortion of lower symmetry was looked for, except any that an order of spins or orbitals brings, so the crystal may be unstable against one.", "Through its 6 O, Co1 shares corners with 2 Mo and 2 Se. Through its 6 O, Co2 shares corners with 6 Mo and 2 Se. Through its 6 O, Mo shares edges with 2 Mo, and corners with 4 Co and 2 Se. Through its 3 O, Se shares corners with 2 Co and 2 Mo.", "The formation energy is relative to Co's fitted energy, Mo's fitted energy, H₂ molecules, trigonal Se and O₂'s fitted energy.", "The MoO₃ in the mixture lies 29 meV per atom below a measured form, which is in space group Pnma (COD 9014987).", "Occupations of the d shells' natural orbitals, out of 1 for each spin, with U = 2.3 eV on Co and 2.7 eV on Mo: Co1, majority 1.00 × 2, 0.99 × 3 and minority 0.99, 0.98, 0.13, 0.08, 0.05; Co2, majority 1.00 × 2, 0.99 × 3 and minority 0.99, 0.98, 0.12, 0.09, 0.04; Mo, 0.42, 0.41, 0.39 × 2, 0.36 in both spins.", "The electrons with a U may settle in several states, and this is the lowest that a search found in this cell."]}, "run_times": {"relaxation_and_ground_state": ["The learned potential PET-OMat, first guess at the structure, which DFT may not use (24 atoms): 11 s on 4 vCPUs (Intel Xeon).", "r²SCAN+U single point, 26 runs (spin-polarised): from 11 s (24 atoms, 32 k-points) to 70 s (48 atoms, 84 k-points) on 16 vCPUs (AMD EPYC), summing to 12 min.", "r²SCAN+U single point (24 atoms, 40 k-points, light settings): 17 s on 4 vCPUs (AMD EPYC).", "r²SCAN+U search for the lowest filling of the orbitals, 2 runs (24 atoms, 12 k-points, spin-polarised, light settings): 3.0 min each on 4 vCPUs (AMD EPYC).", "r²SCAN+U search for the lowest filling of the orbitals (48 atoms, 8 k-points, spin-polarised, light settings): 35 s on 16 vCPUs (AMD EPYC).", "r²SCAN+U relaxation, 2 runs (24 atoms, spin-polarised): 22 s (24 k-points, 8 steps) and 39 s (40 k-points, 10 steps) on 16 vCPUs (AMD EPYC).", "r²SCAN+U single point with band energies, 3 runs (48 atoms, 84 k-points, spin-polarised): from 83 s (bands at 30 k-points) to 2.1 min (bands at 81 k-points) on 16 vCPUs (AMD EPYC), summing to 5.3 min.", "Together these used 5.4 vCPU-hours."]}}